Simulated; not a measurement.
{"formula": "YPt4In", "space_group": "F-43m", "property": "Bader charges", "method": {"name": "r²SCAN, with Bader's analysis of the density", "program": "our DFT code", "known_error": "In our tests on over 100 crystals, our DFT code's and VASP's mean charges of an element differed by 0.01 e in the median, and by about 0.3 e at most, in perchlorates, where our DFT code's match a calculation with all the electrons."}, "notes": ["A Bader charge is not an oxidation state: in a salt it's usually smaller, and in an alloy it also counts how the atoms share the space.", "Our own script averages the atoms' charges, and gives any maximum of the density on a bond between two like atoms of a non-metal or metalloid to those atoms.", "Electrons between the atoms, as in an electride, count as an atom's unless the density has a maximum there.", "The values leave out spin–orbit coupling."], "structure": {"cell": {"a": 7.588}, "sites": [["Y", "4a", 0, 0, 0], ["Pt", "16e", 0.6246, 0.6246, 0.6246], ["In", "4c", 0.25, 0.25, 0.25]], "relaxed_in": "r²SCAN", "starting_structure": "a calculated one from the Alexandria database"}, "values": {"mean_charges_e": {"Y": 1.85, "Pt": -0.63, "In": 0.69}, "mean_basin_volumes_Å3": {"Y": 14.2, "Pt": 19.3, "In": 18.0}}, "ground_state": {"method": "r²SCAN", "program": "our DFT code", "energy_above_hull_meV_per_atom": 42, "magnetic_order": "none"}, "run_times": {"this_property": ["Our DFT code, r²SCAN single point with Bader charges (6 atoms, 9×9×9 k-mesh): 18 s on 4 vCPUs (Intel Xeon)."]}}